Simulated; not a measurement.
{"formula": "Sr2Si5N8", "space_group": "Pmn2_1", "property": "relaxed structure and ground state", "method": {"name": "OFR2", "program": "VASP 6.6.1", "in_general": "The crystal is relaxed with density functional theory in VASP, a plane-wave PAW code, using OFR2, a meta-GGA functional that takes the density's Laplacian in place of the orbitals' kinetic energy, with spin. DFT starts from a learned potential's guess (PET-MAD or PET-OMat) where that lies near the starting structure, and from the starting structure too where the guess goes far. A few collinear magnetic orders are tried wherever a moment survives, and the relaxation keeps the starting symmetry unless such an order lowers it. All this is at 0 K, for perfectly ordered crystals, without zero-point energy, spin–orbit coupling, a Hubbard U or long-range dispersion forces. VASP gives the energies, forces and stresses, and our own optimiser moves the atoms and the cell, with the stress corrected for the finite cutoff. In our tests 14 of 17 magnets with up to four atoms gave a result, for 4 to 38 core-hours each, and most larger ones hadn't after three hours on 16 CPUs. Its stress missed its energy's slope by enough to move the volumes of elemental H, Mn and Fe by 4 to 5%, and its forces on Zr were noisy by up to 0.08 eV/Å. Two elements that it doesn't take here converged in it to energies that seem too low by over 0.1 eV per atom, and a compound could do the same.", "caveats": ["In our tests this functional took one or more elements, which it isn't run on, to energies that seem too low by over 0.1 eV per atom. A compound could do the same."]}, "values": {"volume_Å3_per_atom": 12.17, "density_g_per_cm3": 3.89, "formation_energy_eV_per_atom": -1.257, "band_gap_eV": 3.26, "least_direct_gap_eV": 3.3, "magnetic_order": "none"}, "structure": {"cell": {"a": 5.712, "b": 6.833, "c": 9.351}, "sites": [["Sr", "2a", 0, 0.1177, 0], ["Sr", "2a", 0, 0.1282, 0.368], ["Si", "2a", 0, 0.5805, 0.9069], ["Si", "2a", 0, 0.5984, 0.4656], ["Si", "2a", 0, 0.9454, 0.6905], ["Si", "4b", 0.2477, 0.6678, 0.1846], ["N", "2a", 0, 0.4125, 0.5937], ["N", "2a", 0, 0.5713, 0.0964], ["N", "2a", 0, 0.812, 0.8479], ["N", "2a", 0, 0.8275, 0.5283], ["N", "4b", 0.2506, 0.0852, 0.696], ["N", "4b", 0.2495, 0.5558, 0.3565]], "relaxed_in": "OFR2", "starting_structure": "a calculated one from the Materials Project", "before_relaxation": {"space_group": "Pmn2_1", "cell": {"a": 5.708, "b": 6.839, "c": 9.331}, "sites": [["Sr", "2a", 0, 0.1175, 0], ["Sr", "2a", 0, 0.1288, 0.3683], ["Si", "2a", 0, 0.5801, 0.907], ["Si", "2a", 0, 0.5981, 0.4662], ["Si", "2a", 0, 0.9453, 0.6907], ["Si", "4b", 0.2483, 0.6672, 0.1852], ["N", "2a", 0, 0.4141, 0.5949], ["N", "2a", 0, 0.5747, 0.0964], ["N", "2a", 0, 0.8091, 0.8459], ["N", "2a", 0, 0.8251, 0.5301], ["N", "4b", 0.247, 0.0873, 0.6963], ["N", "4b", 0.2494, 0.5559, 0.3571]]}}, "notes_on_the_results": {"notes": ["Relaxed Sr₂Si₅N₈: space group Pmn2_1, 30 atoms in the primitive cell, 12.17 Å³ per atom, 3.89 g/cm³", "Neighbours: Sr1 has 10 N at 2.53 to 3.23 Å and 1 Si at 3.12 Å [1 more N at 3.84 Å]. Sr2 has 8 N (6 at 2.54 to 2.89 and 2 at 3.25 Å) and 4 Si (1 at 3.26 and 3 at 3.34 Å) [2 more N at 3.40 Å]. Si1, Si2 and Si3 have 4 N at 1.67 to 1.78 Å [SiN₄ tetrahedron, angles 104 to 120°]. Si4 has 4 N at 1.69 to 1.78 Å [SiN₄ tetrahedron, angles 105 to 114°]. N1 has 3 Si (1 at 1.75 and 2 at 1.76 Å) and 1 Sr at 2.87 Å. N2 has 3 Si at 1.77 Å and 1 Sr at 3.23 Å. N3 and N4 have 2 Si at 1.67 to 1.73 Å (139 to 141° apart) and 3 Sr (1 at 2.53 to 2.54 and 2 at 2.89 Å). N5 has 2 Si at 1.69 and 1.72 Å (124° apart) and 3 Sr (1 at 2.60, 1 at 2.70 and 1 at 3.19 Å). N6 has 3 Si (1 at 1.77 and 2 at 1.78 Å) and 2 Sr at 2.97 and 3.25 Å. The shortest Si–Si distance is 2.83 Å and Sr–Sr 3.44 Å.", "Formation energy: −1.257 eV per atom, from fcc Sr (space group Fm-3m), Si (space group Fd-3m) and N₂ molecules.", "Magnetism: no moments survive from a start with parallel spins.", "Band gap (OFR2): 3.26 eV, indirect, from a point near k = (0, 0.2, 0) to Γ. At their nearest, the two edges' k-points lie 0.18 Å⁻¹ apart. The least direct gap is 3.30 eV, at Γ. Here k is in the reciprocal axes of the conventional cell."]}, "run_times": {"this_calculation": ["VASP, OFR2 single point (30 atoms, 18 k-points, spin-polarised, light settings): 44 min on 4 vCPUs (AMD EPYC).", "VASP, OFR2 single point (30 atoms, 72 k-points): 16 min on 16 vCPUs (Intel Xeon).", "The learned potential PET-OMat, finite-difference Hessian to precondition DFT's relaxation (30 atoms): 16 s on 4 vCPUs (AMD EPYC).", "VASP, OFR2 relaxation (30 atoms, 18 k-points, 4 steps): 13 min on 16 vCPUs (Intel Xeon).", "VASP, OFR2 single point with band energies, with its SCF unconverged (30 atoms, 36 k-points): 16 min on 16 vCPUs (Intel Xeon).", "VASP, OFR2 single point with band energies (30 atoms, 72 k-points, bands at 77 k-points): 18 min on 16 vCPUs (Intel Xeon).", "Together these used 20 vCPU-hours."]}}